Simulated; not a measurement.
{"material": "amorphous Hf₇₆Sr₂₄ oxide", "family": "amorphous high-κ oxides", "design": {"base": "Hf", "second": "Sr", "second_percent": 24, "third": null, "third_percent": 0, "fourth": null, "fourth_percent": 0, "nitrogen": 0}, "nominal_atomic_percent": {"Hf": 27.54, "O": 63.77, "Sr": 8.7}, "method": "One cell of this glass, which learned potentials quenched from the melt and DFT then relaxed. One cell's values scatter about the glass's. Springs kept the hot anions from pairing. So fast a quench leaves more disorder than a real glass has, and the composition may really crystallise or unmix. VASP then calculated the cells in r²SCAN+rVV10 at one k-point, without spin. A cell counts as relaxed if no force is over 0.15 eV/Å. A learned potential proposes how the ions follow a strain or a field, and directions in which it slides are pinned. That can leave one cell's modulus a fifth too high. The moduli are Voigt's averages, an upper bound. Neighbours are counted within 1.32 times the cation's usual distance to its three nearest anions, and their means are over the cations. The mean bond length averages each kind of bond's median. The formation energy is from the elements' crystals and molecules, whose runs had their own cutoff and k-meshes, with no correction. The electrons' responses are plain r²SCAN's. The spectrum is of independent electrons on a finer mesh, with the empty bands raised by HSE06's shift. Tauc's line is fitted where α is 30,000 to 200,000 per cm, and no gap is given where it ends well below the cells' lowest transitions. The index is at 633 nm, from ε∞ in a finite field, with that spectrum's dispersion.", "check_against_measurements": {"summary": "Against measurements on dense films and bulk glasses of oxides and oxynitrides, this method's mean error, and its root-mean-square error in a change, were: density 1% low and 5% (45 cases); Young's modulus 18% low and 21% (29 cases); index 1% high and 3% (34 cases); dielectric constant κ 3% low and 37% (76 cases); Tauc gap 13% low and 23% (31 cases, and 1 with no value). Over amorphous materials of all sorts, they were 1% high and 2% for 50 bond lengths, and 1% high and 13% for 53 coordination numbers. No formation energy or thermal conductivity was compared.", "properties": {"density": {"bar": "met", "least_change_taken_as_resolved": "12%"}, "Young's modulus": {"bar": "missed, with an error in a change of 21% (23% among films), against a bar of 11% and 64% for predicting no change", "least_change_taken_as_resolved": "26%"}, "refractive index": {"bar": "missed, with an error in a change of 4.1% among films, against a bar of 3.5% and 19% for predicting no change", "least_change_taken_as_resolved": "7%"}, "dielectric constant κ": {"bar": "missed, with an error in a change of 37% (45% among films), against a bar of 15% and 90% for predicting no change", "least_change_taken_as_resolved": "57%"}, "Tauc gap": {"bar": "missed, with an error in a change of 23%, against a bar of 9% and 39% for predicting no change", "least_change_taken_as_resolved": "26%"}, "mean bond length": {"bar": "missed, with an error in a change of 2.7% among films, against a bar of 2% and 22% for predicting no change", "least_change_taken_as_resolved": "4%"}, "mean coordination number": {"bar": "missed, with an error in a change of 13% (15% among films), against a bar of 10% and 69% for predicting no change", "least_change_taken_as_resolved": "17%"}}}, "atoms_in_the_cell": {"Hf": 28, "O": 65, "Sr": 9}, "density_g_per_cm3": 7.946, "youngs_modulus_gpa": 95.892, "mean_coordination": 6.297, "mean_bond_length_angstrom": 2.216, "formation_energy_ev_per_atom": -3.648, "static_dielectric_constant": 16.304, "refractive_index": 1.971, "tauc_gap_ev": 5.467, "bulk_modulus_gpa": 87.353, "shear_modulus_gpa": 36.404, "electronic_dielectric_constant": 3.775, "hse06_gap_between_levels_at_gamma_ev": 5.197, "failures": [], "structure_from_the_learned_potential": {"cubic_cell_side_angstrom": 11.316, "positions_angstrom": {"Hf": [[1.031, 6.136, 9.624], [5.91, 1.676, 4.132], [9.406, 5.171, 0.508], [2.944, 1.654, 2.603], [4.776, 10.18, 2.678], [6.34, 4.903, 1.945], [5.257, 2.89, 7.806], [8.768, 7.71, 9.976], [4.42, 9.156, 5.836], [3.47, 4.622, 11.113], [10.684, 0.443, 7.242], [1.113, 5.599, 5.35], [0.162, 8.036, 0.943], [10.779, 10.412, 10.351], [4.224, 6.287, 7.703], [10.377, 8.092, 7.137], [7.832, 10.302, 0.369], [6.75, 4.792, 10.025], [2.824, 0.704, 9.123], [3.227, 1.028, 5.814], [8.192, 10.733, 5.751], [9.211, 5.464, 4.212], [7.141, 7.498, 6.743], [3.302, 7.226, 2.612], [2.021, 9.234, 7.711], [2.583, 10.041, 0.222], [1.246, 3.063, 7.562], [0.955, 4.809, 2.019]], "O": [[3.841, 8.331, 7.916], [5.069, 0.946, 2.391], [1.274, 3.694, 5.633], [5.253, 5.599, 0.207], [9.481, 0.18, 0.151], [6.453, 9.527, 6.494], [0.547, 10.139, 0.722], [7.259, 9.047, 10.182], [6.226, 6.601, 8.605], [0.877, 7.577, 8.072], [6.225, 3.504, 3.362], [7.01, 3.669, 0.402], [3.266, 2.64, 7.05], [2.232, 5.762, 3.691], [9.577, 8.858, 0.277], [8.838, 8.801, 6.004], [0.136, 9.79, 6.815], [7.827, 6.252, 5.446], [9.971, 9.152, 8.978], [3.639, 3.171, 1.178], [2.577, 0.758, 11.186], [4.338, 8.581, 3.87], [10.763, 0.777, 9.284], [10.479, 3.729, 1.242], [8.563, 0.255, 7.498], [1.836, 0.862, 4.342], [5.243, 7.243, 6.069], [3.605, 10.821, 7.259], [10.826, 6.28, 1.656], [2.74, 5.961, 6.422], [1.484, 10.328, 9.422], [4.714, 1.321, 9.037], [5.592, 1.719, 6.162], [1.463, 0.884, 7.225], [1.982, 2.523, 9.37], [11.15, 4.875, 3.768], [4.864, 3.87, 9.727], [5.142, 4.673, 6.973], [3.098, 5.983, 9.45], [6.965, 0.358, 10.639], [7.731, 6.388, 11.099], [4.034, 10.159, 10.174], [10.48, 6.587, 10.503], [0.44, 4.827, 8.201], [4.553, 10.99, 4.682], [1.521, 7.942, 10.867], [6.545, 9.885, 1.791], [7.117, 3.378, 8.498], [5.009, 6.089, 2.852], [1.279, 4.633, 11.072], [1.311, 2.805, 2.364], [8.253, 5.445, 2.369], [9.016, 3.797, 5.014], [3.915, 8.742, 1.282], [2.682, 5.916, 1.228], [2.895, 10.912, 2.156], [7.392, 0.376, 4.236], [10.065, 0.103, 5.271], [2.4, 9.015, 5.727], [3.872, 2.356, 4.242], [10.645, 6.569, 5.734], [10.655, 2.438, 7.091], [8.93, 4.346, 10.022], [1.38, 8.203, 2.526], [8.817, 7.003, 8.034]], "Sr": [[5.097, 7.897, 10.62], [5.951, 10.645, 8.659], [5.262, 1.768, 0.071], [8.609, 1.867, 9.806], [0.889, 10.002, 4.161], [0.539, 2.216, 11.281], [9.205, 4.437, 7.446], [4.352, 4.731, 4.755], [10.918, 2.412, 4.32]]}}, "structure_relaxed_by_dft": {"cubic_cell_side_angstrom": 11.257, "positions_angstrom": {"Hf": [[1.012, 6.119, 9.562], [5.883, 1.653, 4.102], [9.323, 5.147, 0.534], [2.93, 1.622, 2.57], [4.739, 10.104, 2.677], [6.292, 4.884, 1.907], [5.263, 2.851, 7.75], [8.711, 7.662, 9.927], [4.393, 9.092, 5.817], [3.421, 4.565, 11.01], [10.588, 0.464, 7.205], [1.098, 5.528, 5.337], [0.139, 7.981, 0.922], [10.722, 10.373, 10.298], [4.214, 6.232, 7.66], [10.324, 8.066, 7.091], [7.81, 10.241, 0.396], [6.712, 4.8, 9.938], [2.843, 0.728, 9.085], [3.182, 1.003, 5.771], [8.123, 10.675, 5.699], [9.182, 5.445, 4.162], [7.124, 7.462, 6.693], [3.266, 7.182, 2.597], [2.01, 9.213, 7.687], [2.564, 9.985, 0.226], [1.244, 3.044, 7.524], [0.959, 4.792, 2.007]], "O": [[3.822, 8.276, 7.858], [5.023, 0.92, 2.364], [1.324, 3.617, 5.59], [5.212, 5.543, 0.173], [9.461, 0.194, 0.216], [6.416, 9.486, 6.445], [0.535, 10.076, 0.733], [7.221, 9.01, 10.127], [6.214, 6.538, 8.572], [0.865, 7.549, 8.033], [6.175, 3.471, 3.305], [7.042, 3.657, 0.383], [3.276, 2.58, 7.049], [2.217, 5.723, 3.672], [9.509, 8.821, 0.284], [8.791, 8.752, 5.93], [0.134, 9.767, 6.802], [7.81, 6.188, 5.435], [9.919, 9.107, 8.94], [3.633, 3.164, 1.184], [2.584, 0.777, 11.167], [4.306, 8.507, 3.862], [10.7, 0.813, 9.254], [10.379, 3.677, 1.228], [8.499, 0.229, 7.467], [1.799, 0.844, 4.305], [5.229, 7.191, 6.038], [3.581, 10.775, 7.257], [10.731, 6.24, 1.698], [2.734, 5.91, 6.39], [1.469, 10.308, 9.402], [4.735, 1.317, 9.027], [5.634, 1.673, 6.132], [1.439, 0.893, 7.214], [2.028, 2.581, 9.354], [11.108, 4.815, 3.764], [4.834, 3.863, 9.631], [5.146, 4.634, 6.912], [3.067, 5.956, 9.397], [6.96, 0.365, 10.607], [7.657, 6.384, 11.09], [4.006, 10.115, 10.107], [10.443, 6.589, 10.495], [0.442, 4.833, 8.102], [4.522, 10.929, 4.667], [1.524, 7.919, 10.794], [6.509, 9.791, 1.794], [7.105, 3.332, 8.465], [4.972, 6.058, 2.826], [1.236, 4.618, 11.019], [1.305, 2.793, 2.337], [8.186, 5.444, 2.362], [8.951, 3.761, 4.936], [3.892, 8.688, 1.271], [2.664, 5.879, 1.199], [2.858, 10.822, 2.169], [7.349, 0.332, 4.137], [10.0, 0.108, 5.234], [2.368, 9.004, 5.699], [3.852, 2.319, 4.23], [10.595, 6.553, 5.683], [10.584, 2.449, 7.043], [8.88, 4.439, 9.917], [1.349, 8.141, 2.516], [8.78, 6.979, 7.986]], "Sr": [[5.075, 7.855, 10.576], [5.975, 10.613, 8.614], [5.282, 1.781, 0.086], [8.585, 1.937, 9.882], [0.813, 9.939, 4.13], [0.537, 2.196, 11.234], [9.11, 4.417, 7.355], [4.325, 4.687, 4.714], [10.847, 2.371, 4.25]]}}, "run_times": ["melt and quench on the learned potential PET-MAD-S 1.6 (with VASP's single points, to correct its pressure), 6 runs (99 to 102 atoms): 6,601 to 10,725 s each on 4 vCPUs (AMD EPYC).", "r²SCAN+rVV10 relaxation in VASP, 6 runs (99 to 102 atoms): 475 to 1,347 s each on 16 vCPUs (AMD EPYC, Intel Xeon).", "r²SCAN response to a field in VASP, 4 runs (100 to 102 atoms): 1,695 to 5,933 s each on 16 vCPUs (AMD EPYC, Intel Xeon).", "r²SCAN+rVV10 force constants in VASP, 4 runs (100 to 102 atoms): 887 to 1,777 s each on 16 vCPUs (AMD EPYC, Intel Xeon).", "r²SCAN+rVV10 elastic constants in VASP, 6 runs (99 to 102 atoms): 912 to 1,689 s each on 16 vCPUs (AMD EPYC, Intel Xeon).", "HSE06 levels in VASP, 4 runs (100 to 102 atoms): 332 to 746 s each on 16 vCPUs (AMD EPYC).", "r²SCAN optical spectrum in VASP, 4 runs (100 to 102 atoms): 621 to 1,108 s each on 16 vCPUs (AMD EPYC)."]}